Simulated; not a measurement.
{"formula": "Hf2TiAuC", "space_group": "P4/mmm", "property": "optical response and colour of a metal", "method": {"name": "r²SCAN", "program": "dft", "known_error": "In our tests on 21 metals, its reflectance near 633 nm missed the measured one by 4 percentage points in the median, but by 19 to 28 in copper, TiN and AuAl₂, and in an earlier test by 38 in VN."}, "notes": ["The spectrum is that of independent particles, without local fields or spin–orbit coupling. The free electrons' damping isn't calculated, but taken as 0.1 eV. The transitions between bands are smeared by 0.1 eV, and their lifetimes, which would smooth peaks and dips, are left out.", "A reflectance is a flat surface's at normal incidence, and the colour is that of its mirror reflection in daylight. They and ε are means over polarisations. The film is free-standing and has that mean ε, and the sunlight is AM1.5G. The sphere is far smaller than the wavelength, and a value for a range is a mean over photon energy. The dip is the lowest clear local minimum from 390 to 750 nm, and its place is only rough.", "r²SCAN puts the filled d bands of Au too high, so any transitions from them begin too low, in a true metal by some tenths of an eV.", "The lowest plasmon is taken as the first energy at which ε₁ rises through zero with an ε₂ under 2, or under 5 if that zero is sharp. The strongest peak of energy loss can lie far higher. Over 8 eV ε₁ often grazes zero, so the plasmon can be many eV wide, and another zero could have counted. Its energy hasn't been tested against measurement."], "structure": {"cell": {"a": 4.436, "c": 4.191}, "sites": [["Hf", "2e", 0, 0.5, 0.5], ["Ti", "1a", 0, 0, 0], ["Au", "1c", 0.5, 0.5, 0], ["C", "1b", 0, 0, 0.5]], "relaxed_in": "r²SCAN", "starting_structure": "a calculated one from the Alexandria database"}, "values": {"unscreened_plasma_energy_of_free_electrons_eV": 3.0, "least_unscreened_plasma_energy_over_polarisations_eV": 2.85, "polarisation_of_plasmon_and_onset": "along c", "lowest_plasmon_eV": 13.69, "interband_onset_eV": null, "reflectance_percent": {"450 nm": 54, "550 nm": 47, "633 nm": 48, "650 nm": 49}, "permittivity_at_633_nm": {"ε1": 8.5, "ε2": 17}, "dip_in_reflectance": {"wavelength_nm": 530, "reflectance_percent": 46}, "interband_ε2": {"0.5 eV": 12, "0.75 eV": 12, "1 eV": 15, "1.25 eV": 19, "1.5 eV": 18, "2 eV": 17, "3 eV": 13, "5 eV": 8.5}, "colour_CIELAB": {"L*": 74, "a*": 3, "b*": -5, "C*": 6}, "sunlight_absorbed_by_an_opaque_piece_percent": 52, "daylight_through_a_10_nm_film_percent": 24, "width_of_hyperbolic_range_eV": 0.0, "absorption_of_a_small_sphere_in_water_um2_per_um3": {"400 to 700 nm": 12, "700 to 1350 nm": 4.0}, "mean_interband_ε2_from_800_to_2500_nm": 16}, "ground_state": {"method": "r²SCAN", "program": "dft", "energy_above_hull_meV_per_atom": 64, "magnetic_order": "none"}, "notes_on_the_results": {"notes": ["The free electrons' plasma energy is 3.00 eV (2.8 across c and 3.3 along c). The plasmon is given for light polarised along c, where the crystal conducts best. That polarisation's ε₁ first rises through zero at 0.58 eV, but with an ε₂ of 19 that is too damped to count as a plasmon. The lowest zero that is sharp, or has little loss, is the plasmon at 13.69 eV.", "Up to 8 eV, the mean ε₂ of the transitions between bands has local peaks of 21 at 1.8 eV, 21 at 2.6 eV, 13 at 5.5 eV and 9.2 at 7.0 eV. For light polarised along c, the ε₂ of the transitions between bands is already over 1 at 0.3 eV, the lowest energy that is looked at, so no onset is given. A clear window, in which it stays under 1 just above the plasmon, is looked for only where the plasmon lies under 5 eV.", "At 633 nm, by axis, ε is 13 + 18i across c and −0.73 + 17i along c. Depending on the polarisation, it reflects 47% across c and 52% along c, a contrast of 6 points by the unrounded values.", "Between 0.5 and 5 eV, a small sphere of it in water absorbs with its most prominent peak at 4.04 eV, where its cross-section for each volume is 44 μm² per μm³ and ε is 0.86 + 6.4i. The sphere's plasmon needs ε₁ near −3.5 and a small ε₂.", "From 5.53 eV to 5.92 eV, ε₁ is negative for one polarisation and positive for another, and that is the widest of several such stretches. But to count as hyperbolic it has to be larger in size than ε₂ in both, and no such range is 0.05 eV wide. Within that stretch it comes nearest at 5.63 eV, where ε is 2.1 + 9.6i across c and −3.6 + 17i along c."]}, "run_times": {"this_property": ["r²SCAN single point with independent-particle optics (5 atoms, 686 k-points, 86 bands, k·p interpolation between the k-points): 45 s on 4 vCPUs (AMD EPYC)."]}}